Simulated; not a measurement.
{"formula": "LaMg11Rh", "space_group": "C2/m", "property": "relaxed structure and formation energy", "method": {"name": "r²SCAN", "program": "dft", "known_error": "On alloys and other crystals with few anions or none in our tests, it missed measured formation enthalpies by 0.05 eV per atom and volumes by 1.5% on average. Its competing phases and elements may have used one too. Put on one zero, their energies agreed within 0.13 meV per atom in nine of ten, but about one magnetic run in fifty ended in another state."}, "notes": ["A learned potential took the relaxation's first steps, and DFT finished it. No distortion of lower symmetry was looked for, except any that an order of spins or orbitals brings, so the crystal may be unstable against one.", "The hull is built from a list of measured and predicted phases of these elements, in the same method. Most of those were relaxed by a learned potential and then loosely by DFT, which in a few left the potential's cell as it was.", "In our tests the cohesive energies of 22 transition metals missed by 0.4 eV per atom on average, and a compound carries its elements' errors in proportion.", "The states at the Fermi level are averaged over about 0.1 eV.", "A label such as Mg1 counts that element's sites, in the structure's order.", "The formation energy is relative to double hcp La, hcp Mg and fcc Rh.", "Our list of phases has no other structure of this formula, so none was compared."], "values": {"formation_energy_eV_per_atom": -0.153, "energy_above_hull_meV_per_atom": 29, "cohesive_energy_eV_per_atom": 2.32, "band_gap_eV": 0.0, "states_at_fermi_level_per_eV_per_atom": 0.53, "unenhanced_sommerfeld_coefficient_mJ_per_K2_per_mol_of_atoms": 1.26, "density_g_per_cm3": 2.88, "volume_Å3_per_atom": 22.55, "magnetic_order": "none", "dimensions_of_bonding": 3, "is_polar": false, "nearest_neighbours_Å": {"Mg–Rh": 2.78, "Mg–Mg": 2.84, "La–Mg": 3.55}, "neighbours": {"La": "18 Mg at 3.55 to 3.85 Å and 2 Rh at 3.91 Å", "Mg1": "2 Rh at 2.84 Å, 8 Mg (4 at 2.92 and 4 at 2.99 Å) and 2 La at 3.85 Å [icosahedron]", "Mg2": "10 Mg at 2.84 to 3.27 Å and 2 La at 3.84 Å [icosahedron]", "Mg3": "1 Rh at 2.78 Å, 9 Mg at 2.92 to 3.43 Å and 2 La at 3.55 and 3.64 Å [distorted icosahedron]", "Mg4": "1 Rh at 2.92 Å, 12 Mg at 2.96 to 3.70 Å and 1 La at 3.55 Å", "Rh": "10 Mg (4 at 2.78, 2 at 2.84 and 4 at 2.92 Å) and 2 La at 3.91 Å [icosahedron]"}, "lowest_mixture_of_other_formulas": [{"formula": "La2Mg17", "space_group": "P6_3/mmc", "share_of_atoms": 0.474, "formation_energy_eV_per_atom": -0.093, "structure_is_from": "the Materials Project"}, {"formula": "Mg44Rh7", "space_group": "F-43m", "share_of_atoms": 0.364, "formation_energy_eV_per_atom": -0.228, "structure_is_from": "the Materials Project"}, {"formula": "LaMg4Rh", "space_group": "Pmma", "share_of_atoms": 0.162, "formation_energy_eV_per_atom": -0.338, "structure_is_from": "Alexandria"}], "energy_above_that_mixture_meV_per_atom": 29}, "structure": {"cell": {"a": 5.688, "b": 14.277, "c": 7.705, "beta": 110.46}, "sites": [["La", "2a", 0, 0, 0], ["Mg", "2c", 0, 0, 0.5], ["Mg", "4e", 0.25, 0.25, 0], ["Mg", "8j", 0.0964, 0.3971, 0.2259], ["Mg", "8j", 0.1977, 0.1673, 0.3626], ["Rh", "2d", 0, 0.5, 0.5]], "relaxed_in": "r²SCAN", "before_relaxation": {"source": "a calculated one from the Alexandria database", "space_group": "C2/m", "cell": {"a": 5.66, "b": 14.388, "c": 7.74, "beta": 110.46}, "sites": [["La", "2a", 0, 0, 0], ["Mg", "2c", 0, 0, 0.5], ["Mg", "4e", 0.25, 0.25, 0], ["Mg", "8j", 0.0966, 0.3973, 0.2247], ["Mg", "8j", 0.196, 0.1671, 0.3632], ["Rh", "2d", 0, 0.5, 0.5]]}}, "notes_on_the_results": {"notes": ["The relaxed crystal is itself among the listed phases, one from Alexandria.", "No moments survive from a start with parallel spins."]}, "run_times": {"relaxation_and_ground_state": ["The learned potential PET-MAD, first guess at the structure, which DFT may not use (13 atoms): 15 s on 4 vCPUs (AMD EPYC).", "r²SCAN single point (13 atoms, 36 k-points, spin-polarised): 4 s on one H100 GPU.", "r²SCAN single point, 2 runs (13 atoms): 24 s (120 k-points, light settings) and 27 s (375 k-points) on 4 vCPUs.", "r²SCAN single point (13 atoms, 120 k-points, spin-polarised, light settings): 7 s on 16 vCPUs (AMD EPYC).", "r²SCAN relaxation (13 atoms, 160 k-points, 4 steps): 3 s on one H100 GPU.", "r²SCAN single point with band energies (13 atoms, 192 k-points, bands at 243 k-points): 12 s on 16 vCPUs (AMD EPYC).", "Together these used 9.5 vCPU-minutes and 7 s of an H100."]}}